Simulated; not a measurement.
{"formula": "Sr3ScP3", "space_group": "Pnma", "property": "spin–orbit splittings at the band edges", "method": {"name": "r²SCAN with spin–orbit coupling", "program": "dft", "known_error": "In our tests on 11 semiconductors with no atom heavier than tellurium, r²SCAN's split-off energies were typically 5% under the measured ones (in Carrier and Wei, arXiv:cond-mat/0403409), while its gaps are usually too narrow, and its spin splittings have had only one test against measurement (Sakano et al., arXiv:1205.3005)."}, "notes": ["The bands, and so the gap, were made self-consistent with spin–orbit coupling, with no atom moved.", "The crystal has an inversion, which with time reversal keeps every level twofold, so no band's spins are split.", "Coordinates of k are in the reciprocal axes of the conventional cell.", "The remaining notes are on the crystal's structure and ground state.", "The gap in r²SCAN+rVV10 is typically 20 to 30% too narrow, by our tests."], "structure": {"cell": {"a": 12.593, "b": 4.377, "c": 14.047}, "sites": [["Sr", "4c", 0.0743, 0.25, 0.0989], ["Sr", "4c", 0.2697, 0.25, 0.2921], ["Sr", "4c", 0.351, 0.25, 0], ["Sc", "4c", 0.049, 0.25, 0.7036], ["P", "4c", 0.0408, 0.25, 0.3552], ["P", "4c", 0.0969, 0.25, 0.8814], ["P", "4c", 0.2368, 0.25, 0.6314]], "relaxed_in": "r²SCAN+rVV10", "starting_structure": "a guess, made by putting other elements into another crystal's structure, and relaxing or resizing it with learned potentials"}, "values": {"r²SCAN_gap_without_the_coupling_eV": 1.58, "r²SCAN_gap_with_the_coupling_eV": 1.58, "valence_top_at": "near k = (0.08, 0, 0.25)", "conduction_bottom_at": "zone-boundary point k = (0, 0.5, 0.5)", "valence_spin_splitting_meV": 0, "valence_spin_splitting_coefficient_α_eV_Å": 0, "conduction_spin_splitting_meV": 0, "conduction_spin_splitting_coefficient_α_eV_Å": 0}, "ground_state": {"method": "r²SCAN+rVV10", "program": "dft", "energy_above_hull_meV_per_atom": 0, "magnetic_order": "none"}, "notes_on_the_results": {"notes": ["Without the coupling, neither edge is a threefold level that lies clear of the other bands, so no split-off energy is given."]}, "run_times": {"this_property": ["r²SCAN single point (28 atoms, 12 k-points): 23 s on 4 vCPUs (AMD EPYC).", "r²SCAN single point (28 atoms, 48 k-points): 22 s on 16 vCPUs (AMD EPYC).", "r²SCAN single point with band energies, 2 runs (28 atoms, 12 k-points): 18 s (bands at 30 k-points) and 19 s (bands at 46 k-points) on 16 vCPUs (AMD EPYC).", "r²SCAN single point with band energies (28 atoms, 12 k-points, bands at 7 k-points): 43 s on 4 vCPUs (AMD EPYC).", "r²SCAN+SOC single point with band energies (28 atoms, 12 k-points, with a search for the band edges over many further k-points): 75 s on 16 vCPUs (AMD EPYC).", "Together these used 40 vCPU-minutes."]}}